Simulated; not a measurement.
{"formula": "TiOBr", "space_group": "Pmmn", "property": "the gap in a hybrid made for molecules, with unscreened exchange at long range", "method": {"name": "a long-range corrected hybrid, starting from the crystal as relaxed in r²SCAN+U+rVV10 (U = 1.4 eV on Ti)", "program": "dft", "settings": {"hybrid": "CAM-B3LYP"}, "run_in": "CAM-B3LYP", "as_run": ["The DFT code calculated the crystal as relaxed in r²SCAN+U+rVV10, with no atom moved and in its magnetic order, in CAM-B3LYP, which has 19% exact exchange at short range and 65% at long range, with parameters fitted to molecules."], "in_general": "CAM-B3LYP (Yanai et al., 2004) and LC-ωPBE (Vydrov and Scuseria, 2006) lack a crystal's screening. Spin–orbit coupling and zero-point motion are left out. Allowing for those, in our tests CAM-B3LYP's gaps were 1 to 3 eV too wide in semiconductors and main-group oxides, and LC-ωPBE's 4 to 5, reaching 5 and 7 with partly filled d shells. CAM-B3LYP was within about 1 eV in alkali halides and alkaline-earth fluorides. The DFT code gives the levels and the moments. Our own scripts find the band edges, taking levels between the k-mesh's points from a like hybrid of shorter range."}, "values": {"band_gap_by_CAM-B3LYP_in_eV": 5.71}, "structure": {"origin_choice": 2, "cell": {"a": 3.522, "b": 3.777, "c": 8.505}, "sites": [["Ti", "2a", 0.25, 0.25, 0.1106], ["O", "2b", 0.25, 0.75, 0.0495], ["Br", "2b", 0.25, 0.75, 0.6706]], "relaxed_in": "r²SCAN+U+rVV10 (U = 1.4 eV on Ti)", "starting_structure": "a measured one from the Crystallography Open Database"}, "notes_on_the_results": {"notes": ["The DFT code calculated the crystal as relaxed in r²SCAN+U+rVV10, with no atom moved and in its magnetic order, in CAM-B3LYP, which has 19% exact exchange at short range and 65% at long range, with parameters fitted to molecules.", "Band gap (CAM-B3LYP): 5.71 eV, indirect. The least direct gap is 5.84 eV. That is in the zone of the magnetic cell, which is twice as large as the crystal's primitive cell and folds its bands. r²SCAN+U+rVV10's own gap is 1.30 eV, and its least direct gap is 1.41 eV.", "Moments in CAM-B3LYP: Ti 0.70 (0.68 before) μB, with a net moment of 0.00 μB per formula unit."]}, "run_times": {"this_calculation": ["CAM-B3LYP single point (12 atoms, 36 k-points, spin-polarised): 3.1 min on 16 vCPUs (Intel Xeon).", "The DFT code, double-range-separated hybrid single point with band energies (12 atoms, 36 k-points, bands at 5 k-points, spin-polarised): 3.9 min on 16 vCPUs (Intel Xeon).", "Together these used 1.9 vCPU-hours."]}}